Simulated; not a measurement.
{"formula": "CsLu7S11", "space_group": "Cmce", "property": "relaxed structure and ground state", "method": {"name": "r²SCANh", "program": "dft", "in_general": "The crystal is relaxed with density functional theory in a plane-wave PAW code, using r²SCANh, a hybrid of r²SCAN with a tenth of exact exchange, with spin. DFT starts from a learned potential's guess (PET-MAD or PET-OMat) where that lies near the starting structure, and from the starting structure too where the guess goes far. A few collinear magnetic orders are tried wherever a moment survives, and the relaxation keeps the starting symmetry unless such an order lowers it. All this is at 0 K, for perfectly ordered crystals, without zero-point energy, spin–orbit coupling, a Hubbard U or long-range dispersion forces. Here r²SCAN relaxes each crystal first and searches its magnetic orders. r²SCANh then relaxes it again on a coarser k-mesh, and its energy is corrected to the usual mesh by the change that r²SCAN shows between the two. That leaves an error of about 2 meV per atom in an insulator, and up to 20 in a metal. Where both functionals give a crystal no moments and a gap of over 0.15 eV, and r²SCAN shows that the coarser mesh displaces its structure, that is corrected in the same way."}, "structure": {"cell": {"a": 15.314, "b": 13.371, "c": 18.804}, "sites": [["Cs", "8f", 0, 0.0891, 0.0931], ["Lu", "8c", 0.25, 0.25, 0], ["Lu", "8d", 0.3771, 0, 0], ["Lu", "8f", 0, 0.0964, 0.6757], ["Lu", "16g", 0.1272, 0.1744, 0.3265], ["Lu", "16g", 0.2438, 0.0795, 0.841], ["S", "8e", 0.25, 0.2633, 0.25], ["S", "8f", 0, 0.0733, 0.4091], ["S", "8f", 0, 0.2383, 0.2473], ["S", "16g", 0.1267, 0.1603, 0.5825], ["S", "16g", 0.1296, 0.1732, 0.9161], ["S", "16g", 0.1298, 0.0025, 0.7448], ["S", "16g", 0.2428, 0.0861, 0.4176]], "relaxed_in": "r²SCANh", "starting_structure": "a measured one from the Crystallography Open Database", "before_relaxation": {"space_group": "Cmce", "cell": {"a": 15.228, "b": 13.357, "c": 18.777}, "sites": [["Cs", "8f", 0, 0.0896, 0.0911], ["Lu", "8c", 0.25, 0.25, 0], ["Lu", "8d", 0.3768, 0, 0], ["Lu", "8f", 0, 0.0969, 0.6758], ["Lu", "16g", 0.1271, 0.1743, 0.3265], ["Lu", "16g", 0.2432, 0.0795, 0.8411], ["S", "8e", 0.25, 0.2638, 0.25], ["S", "8f", 0, 0.0742, 0.4089], ["S", "8f", 0, 0.2363, 0.246], ["S", "16g", 0.1264, 0.1603, 0.5821], ["S", "16g", 0.1277, 0.1727, 0.9165], ["S", "16g", 0.1295, 0.0023, 0.7449], ["S", "16g", 0.2438, 0.0862, 0.4177]]}}, "values": {"volume_Å3_per_atom": 25.33, "density_g_per_cm3": 5.9, "formation_energy_eV_per_atom": -2.346, "band_gap_eV": 2.9, "least_direct_gap_eV": 2.96, "magnetic_order": "none"}, "measured": ["Measured at an unlisted temperature: a = 15.228 Å, b = 13.357 Å and c = 18.777 Å (Lin et al., Inorganic Chemistry, 2012; COD 4328906). The relaxed volume is 0.8% larger. In the measured cell, the relaxed fractional coordinates put every atom within 0.04 Å of its measured place."], "notes_on_the_results": {"notes": ["Relaxed CsLu₇S₁₁: space group Cmce, 76 atoms in the primitive cell, 25.33 Å³ per atom, 5.90 g/cm³", "Neighbours: Cs has 11 S at 3.52 to 4.03 Å. Lu1, Lu2, Lu4 and Lu5 have 6 S at 2.57 to 2.83 Å [LuS₆ octahedron, angles 82 to 99°]. Lu3 has 6 S at 2.59 to 2.77 Å [LuS₆ octahedron, angles 84 to 98°]. S1 has 4 Lu (2 at 2.65 and 2 at 2.71 Å). S2 has 5 Lu (2 at 2.72, 1 at 2.77 and 2 at 2.83 Å). S3 has 3 Lu (1 at 2.59 and 2 at 2.60 Å) and 1 Cs at 3.52 Å. S4 and S6 have 4 Lu at 2.65 to 2.75 Å and 1 Cs at 3.84 to 3.88 Å. S5 has 3 Lu (1 at 2.57 and 2 at 2.64 Å) and 2 Cs at 4.03 Å. S7 has 4 Lu at 2.65 to 2.73 Å and 1 Cs at 3.94 Å. The shortest Lu–Lu distance is 3.43 Å.", "Formation energy: −2.346 eV per atom, from bcc Cs (space group Im-3m), hcp Lu (space group P6_3/mmc, ferromagnetic in the lowest state that our search found in r²SCANh, unlike the real metal) and orthorhombic S₈ (space group Fddd).", "Magnetism: no moments.", "r²SCAN had relaxed the crystal to 25.23 Å³ per atom.", "Band gap (r²SCANh): 2.90 eV, indirect, from Γ to the zone-boundary point k = (1, 0, 0). The least direct gap is 2.96 eV, at the zone-boundary point k = (1, 0, 0). On this structure r²SCAN's gap is 2.28 eV, and its least direct gap is 2.35 eV. Here k is in the reciprocal axes of the conventional cell."]}, "run_times": {"this_calculation": ["The learned potential PET-MAD, first guess at the structure, which DFT may not use (76 atoms): 10 s on 4 vCPUs (Intel Xeon).", "r²SCAN single point, 3 runs (76 atoms): from 60 s (8 k-points, spin-polarised) to 98 s (32 k-points) on 16 vCPUs, summing to 3.6 min.", "r²SCAN single point (76 atoms, 2 k-points): 40 s on 4 vCPUs (AMD EPYC).", "r²SCAN relaxation (76 atoms, 8 k-points, 5 steps): 69 s on 16 vCPUs (AMD EPYC).", "r²SCANh relaxation (76 atoms, 2 k-points, 5 steps): 2.1 min on 32 vCPUs (AMD EPYC).", "r²SCAN single point with band energies, 2 runs (76 atoms, 8 k-points): 53 s (bands at 8 k-points) and 79 s (bands at 12 k-points) on 16 vCPUs (Intel Xeon).", "r²SCANh single point (76 atoms, 4 k-points): 1.7 min on 32 vCPUs (AMD EPYC).", "Together these used 4.0 vCPU-hours."]}}